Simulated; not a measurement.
{"formula": "Nb3MoRu", "space_group": "Cmcm", "property": "Bader charges", "method": {"name": "r²SCAN, with Bader's analysis of the density", "program": "our DFT code", "known_error": "In our tests on over 100 crystals, our DFT code's and VASP's mean charges of an element differed by 0.01 e in the median, and by about 0.3 e at most, in perchlorates, where our DFT code's match a calculation with all the electrons."}, "notes": ["Sites are numbered by element in the order of the structure's list, and are given only where an element's atoms differ by 0.05 e or more.", "A Bader charge is not an oxidation state: in a salt it's usually smaller, and in an alloy it also counts how the atoms share the space.", "Our own script averages the atoms' charges, and gives any maximum of the density on a bond between two like atoms of a non-metal or metalloid to those atoms.", "Electrons between the atoms, as in an electride, count as an atom's unless the density has a maximum there."], "structure": {"cell": {"a": 4.523, "b": 16.225, "c": 4.517}, "sites": [["Nb", "4c", 0, 0.0549, 0.25], ["Nb", "4c", 0, 0.2502, 0.25], ["Nb", "4c", 0, 0.4459, 0.25], ["Mo", "4c", 0, 0.6514, 0.25], ["Ru", "4c", 0, 0.8491, 0.25]], "relaxed_in": "r²SCAN", "starting_structure": "a calculated one from the Alexandria database"}, "values": {"mean_charges_e": {"Nb": 0.64, "Mo": -0.53, "Ru": -1.39}, "charges_of_unlike_sites_e": {"Nb1": 0.49, "Nb2": 0.92, "Nb3": 0.51}, "mean_basin_volumes_Å3": {"Nb": 15.1, "Mo": 17.8, "Ru": 19.6}}, "ground_state": {"method": "r²SCAN", "program": "our DFT code", "energy_above_hull_meV_per_atom": 0, "magnetic_order": "none"}, "run_times": {"this_property": ["Our DFT code, r²SCAN single point with Bader charges (10 atoms, 512 k-points): 42 s on 4 vCPUs (AMD EPYC)."]}}